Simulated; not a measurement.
{"formula": "HgCrO4", "space_group": "Cmcm", "property": "Seebeck coefficient against doping and temperature", "of": {"carriers": "holes"}, "method": {"name": "Boltzmann equation at a constant relaxation time, on HSE06's bands with spin–orbit coupling, as our own script fitted them to its levels and r²SCAN's", "program": "The DFT code and BoltzTraP2 26.3.1", "known_error": "In our only tests with gaps over 1 eV in r²SCAN, on three oxides and TiCoSb, whose gaps reach 2.2 eV, it fell short of all 14 measured coefficients, typically by a third."}, "notes": ["BoltzTraP2 interpolated the bands from 106 k-points that symmetry leaves distinct, and misses further points near the edges by about 1 meV.", "Each mass is that of one parabolic band with as many holes and the same conductivity or Seebeck coefficient.", "The values without an axis are for grains of all orientations side by side.", "While one sign of carrier conducts, the coefficient depends on how the relaxation time changes with energy, and not on its length. The second set of values has scattering in proportion to the density of states, which in doped crystals missed measurements by more, nearly always falling short, and sometimes had the wrong sign.", "Doping only moves the Fermi level in the static crystal's bands, which is crude at 10²¹ per cm³. Phonon drag and polarons are left out, and whether the crystal can be so doped or so heated isn't calculated.", "The remaining notes are on the crystal's structure and ground state.", "The gap in r²SCAN is typically 20 to 30% too narrow, by our tests."], "values": {"net_doping_per_cm3": [1e+18, 1e+19, 1e+20, 1e+21], "seebeck_coefficient_microvolt_per_K": {"300 K": [549, 353, 179, 96], "600 K": [698, 501, 312, 161], "900 K": [776, 578, 382, 202]}, "seebeck_coefficient_with_scattering_by_density_of_states_microvolt_per_K": {"300 K": [473, 278, 101, 10], "600 K": [583, 385, 195, 61], "900 K": [662, 464, 270, 110]}, "seebeck_coefficient_by_axis_microvolt_per_K": {"a": {"300 K": [532, 336, 155, 65], "600 K": [654, 456, 266, 123], "900 K": [732, 534, 340, 168]}, "b": {"300 K": [546, 350, 178, 96], "600 K": [693, 496, 306, 152], "900 K": [764, 566, 370, 188]}, "c": {"300 K": [562, 367, 194, 106], "600 K": [721, 524, 334, 178], "900 K": [796, 598, 402, 218]}}, "conductivity_over_relaxation_time_1e18_per_ohm_m_s": {"300 K": [0.018, 0.18, 1.7, 13], "600 K": [0.014, 0.14, 1.4, 12], "900 K": [0.012, 0.12, 1.2, 11]}, "conductivity_over_relaxation_time_by_axis_1e18_per_ohm_m_s": {"a": {"300 K": [0.015, 0.15, 1.3, 6.3], "600 K": [0.009, 0.089, 0.83, 5.5], "900 K": [0.006, 0.06, 0.58, 4.6]}, "b": {"300 K": [0.017, 0.17, 1.5, 12], "600 K": [0.013, 0.13, 1.2, 10], "900 K": [0.01, 0.1, 1.0, 9.0]}, "c": {"300 K": [0.022, 0.22, 2.2, 20], "600 K": [0.02, 0.2, 2.0, 19], "900 K": [0.019, 0.19, 1.9, 18]}}, "fermi_level_below_the_valence_band_top_eV": {"300 K": [-0.1, -0.04, 0.04, 0.16], "600 K": [-0.27, -0.15, -0.03, 0.13], "900 K": [-0.48, -0.3, -0.12, 0.08]}, "conductivity_mass_in_electron_masses": {"300 K": [1.6, 1.6, 1.7, 2.2], "600 K": [2.0, 2.0, 2.1, 2.4], "900 K": [2.4, 2.4, 2.4, 2.7]}, "seebeck_mass_in_electron_masses": {"300 K": [1.5, 1.6, 1.7, 3.4], "600 K": [2.4, 2.5, 2.6, 3.4], "900 K": [3.0, 3.0, 3.0, 3.3]}, "highest_power_factor_over_relaxation_time_1e10_W_per_m_K2_s": {"300 K": 12, "600 K": 30, "900 K": 43}, "doping_at_that_power_factor_per_cm3": {"300 K": 1e+21, "600 K": 1e+21, "900 K": 1e+21}, "seebeck_coefficient_at_that_power_factor_microvolt_per_K": {"300 K": 96, "600 K": 161, "900 K": 202}, "with_a_coefficient_of_at_least_100_microvolt_per_K": {"highest_power_factor_over_relaxation_time_1e10_W_per_m_K2_s": {"300 K": 11}, "doping_at_that_power_factor_per_cm3": {"300 K": 8e+20}, "seebeck_coefficient_at_that_power_factor_microvolt_per_K": {"300 K": 101}}, "gap_of_these_bands_eV": 2.7}, "structure": {"cell": {"a": 5.734, "b": 8.803, "c": 7.135}, "sites": [["Hg", "4a", 0, 0, 0], ["Cr", "4c", 0, 0.3624, 0.25], ["O", "8f", 0, 0.2583, 0.0637], ["O", "8g", 0.2403, 0.4716, 0.25]], "relaxed_in": "r²SCAN", "starting_structure": "a calculated one from the Materials Project"}, "ground_state": {"method": "r²SCAN", "program": "dft", "energy_above_hull_meV_per_atom": 0, "magnetic_order": "none"}, "notes_on_the_results": {"notes": ["The bands are r²SCAN's, corrected by a fit to HSE06's own levels at 40 k-points. Near the edges the fit misses a point that is left out of it by about 2 meV, on average.", "The bands have a gap of 2.70 eV, against a gap of 1.72 eV in r²SCAN with spin–orbit coupling.", "Within 0.3 eV of their top, the valence bands have maxima at the zone-boundary point k = (0, 1, 0) (one valley) and at the zone-boundary point k = (0, 1, 0) (one valley, 0.13 eV lower). Here k is in the reciprocal axes of the conventional cell. Valleys with a barrier of under 15 meV between them count as one.", "The highest power factor is sought among the dopings of 10¹⁷ to 10²¹ per cm³ that give the coefficient the carriers' own sign, and leave the Fermi level within 0.5 eV of the gap. At 300, 600 and 900 K it is still rising at one of those limits. At 300 K its coefficient is under 100 μV/K in size, so the carriers' own conduction of heat would leave a poor thermoelectric."]}, "run_times": {"this_property": ["r²SCAN+SOC single point with band energies, 3 runs (12 atoms, 48 k-points): from 9 s (bands at 10 k-points) to 21 s (bands at 78 k-points) on 16 vCPUs (AMD EPYC), summing to 44 s.", "r²SCAN+SOC single point with band energies (12 atoms, 48 k-points, bands at 4 k-points): 18 s on 4 vCPUs (AMD EPYC).", "Gaussian-process model of a hybrid's correction to the bands, 3 runs: 1 s each on 4 vCPUs (Intel Xeon), summing to 3 s.", "HSE06+SOC single point with band energies, 2 runs (12 atoms, 24 k-points, light settings): 72 s (bands at 12 k-points) and 86 s (bands at 18 k-points) on 16 vCPUs (AMD EPYC).", "BoltzTraP2, band interpolation and Boltzmann transport (12 atoms, 10 bands, 106 irreducible k-points): 5 s on 4 vCPUs (Intel Xeon).", "BoltzTraP2, band interpolation and search for valleys (12 atoms, 10 bands, 106 irreducible k-points): 2 s on 4 vCPUs (Intel Xeon).", "Together these used 56 vCPU-minutes."]}}